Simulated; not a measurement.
{"formula": "Sm2Re3Si5", "space_group": "P4/mnc", "property": "plasma frequency and Fermi velocity", "method": {"name": "r²SCAN", "program": "Our DFT code and BoltzTraP2 26.3.1", "known_error": "In our tests on 28 metals, its plasma frequencies missed the measured ones by 13% in the median and were mostly too high, most of all in the magnets Fe and FeSn, at 1.7 and 2.6 times the measured."}, "notes": ["BoltzTraP2 interpolated the bands from 96 irreducible k-points. The sums over the Fermi surface are at 300 K, without spin–orbit coupling. The plasma frequency is Drude's, unscreened. All electrons are taken to have one mean free path λ, which isn't calculated. Correlations that make electrons heavier are left out.", "The remaining notes are on the crystal's structure and ground state.", "Sm is calculated as trivalent, with its 4f electrons held in the core, so their moment and levels are left out. Its PAW file is pslibrary's, regenerated with an added f projector that was set by agreement with VASP.", "The ground state's values with spin–orbit coupling are our DFT code's without it, plus the changes that VASP finds in r²SCAN, since our DFT code can't add it with our PAW files that hold 4f electrons in the core."], "structure": {"cell": {"a": 10.979, "c": 5.622}, "sites": [["Sm", "8h", 0.0777, 0.2371, 0], ["Re", "4d", 0, 0.5, 0.25], ["Re", "8h", 0.3519, 0.625, 0], ["Si", "4e", 0, 0, 0.2593], ["Si", "8g", 0.1716, 0.6716, 0.25], ["Si", "8h", 0.1845, 0.4759, 0]], "relaxed_in": "r²SCAN", "starting_structure": "a calculated one from the Materials Project"}, "values": {"plasma_frequency_eV": 1.85, "rms_fermi_velocity_1e5_m_per_s": 2.55, "resistivity_times_mean_free_path_1e-16_ohm_m2": 39.4, "lowest_plasma_frequency_eV": 1.15, "highest_plasma_frequency_eV": 2.75, "resistivity_times_mean_free_path_along_best_axis_1e-16_ohm_m2": 18.6, "resistivity_times_mean_free_path_along_worst_axis_1e-16_ohm_m2": 89.3}, "ground_state": {"method": "r²SCAN", "program": "our DFT code", "energy_above_hull_meV_per_atom": 0, "magnetic_order_without_4f_moments": "none"}, "notes_on_the_results": {"notes": ["The plasma frequency is 1.15 eV in the ab plane and 2.75 along c, with a root mean square of 1.85. On their own k-mesh, these sums have 0.34 states per eV and atom at the Fermi level.", "The resistivity times λ is 89.3 × 10⁻¹⁶ Ω m² in the ab plane and 18.6 along c, with a harmonic mean of 39.4."]}, "run_times": {"this_property": ["Our DFT code, r²SCAN single point with band energies, 5 runs (40 atoms, 72 k-points): from 19 s (bands at 21 k-points) to 1.9 min (bands at 320 k-points) on 16 vCPUs (AMD EPYC), summing to 5.0 min.", "BoltzTraP2, band interpolation and Boltzmann transport, 3 runs (40 atoms, 12 bands): from 2 s (21 irreducible k-points) to 3 s (96 irreducible k-points) on 4 vCPUs (AMD EPYC), summing to 7 s.", "Together these used 81 vCPU-minutes."]}}